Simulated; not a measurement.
{"formula": "Ba2MgAg3As4", "space_group": "P-4m2", "property": "optical response and colour of a metal", "method": {"name": "r²SCAN", "program": "dft", "known_error": "In our tests on 21 metals, its reflectance near 633 nm missed the measured one by 4 percentage points in the median, but by 19 to 28 in copper, TiN and AuAl₂, and in an earlier test by 38 in VN."}, "notes": ["The spectrum is that of independent particles, without local fields or spin–orbit coupling. The free electrons' damping isn't calculated, but taken as 0.1 eV. The transitions between bands are smeared by 0.1 eV, and their lifetimes, which would smooth peaks and dips, are left out.", "A reflectance is a flat surface's at normal incidence, and the colour is that of its mirror reflection in daylight. They and ε are means over polarisations. The film is free-standing and has that mean ε, and the sunlight is AM1.5G. The sphere is far smaller than the wavelength, and a value for a range is a mean over photon energy. The dip is the lowest clear local minimum from 390 to 750 nm, and its place is only rough.", "r²SCAN puts the filled d bands of Ag too high, so any transitions from them begin too low, in a true metal by some tenths of an eV.", "The lowest plasmon is taken as the first energy at which ε₁ rises through zero with an ε₂ under 2, or under 5 if that zero is sharp. The strongest peak of energy loss can lie far higher. Over 8 eV ε₁ often grazes zero, so the plasmon can be many eV wide, and another zero could have counted. Its energy hasn't been tested against measurement."], "structure": {"cell": {"a": 4.628, "c": 11.069}, "sites": [["Ba", "2g", 0, 0.5, 0.2602], ["Mg", "1a", 0, 0, 0], ["Ag", "1b", 0.5, 0.5, 0], ["Ag", "2g", 0, 0.5, 0.6232], ["As", "1c", 0.5, 0.5, 0.5], ["As", "1d", 0, 0, 0.5], ["As", "2g", 0, 0.5, 0.8641]], "relaxed_in": "r²SCAN", "starting_structure": "a calculated one from the Alexandria database"}, "values": {"unscreened_plasma_energy_of_free_electrons_eV": 3.85, "least_unscreened_plasma_energy_over_polarisations_eV": 0.49, "polarisation_of_plasmon_and_onset": "across c", "lowest_plasmon_eV": 11.87, "interband_onset_eV": null, "reflectance_percent": {"450 nm": 37, "550 nm": 36, "633 nm": 31, "650 nm": 29}, "permittivity_at_633_nm": {"ε1": 10, "ε2": 6.1}, "dip_in_reflectance": {"wavelength_nm": 730, "reflectance_percent": 26}, "interband_ε2": {"0.5 eV": 13, "0.75 eV": 6.7, "1 eV": 4.4, "1.25 eV": 3.8, "1.5 eV": 3.5, "2 eV": 6.5, "3 eV": 12, "5 eV": 7.2}, "colour_CIELAB": {"L*": 66, "a*": -3, "b*": -3, "C*": 4}, "sunlight_absorbed_by_an_opaque_piece_percent": 57, "daylight_through_a_10_nm_film_percent": 40, "width_of_hyperbolic_range_eV": 1.0, "absorption_of_a_small_sphere_in_water_um2_per_um3": {"400 to 700 nm": 11, "700 to 1350 nm": 12}, "mean_interband_ε2_from_800_to_2500_nm": 5.4}, "ground_state": {"method": "r²SCAN", "program": "dft", "energy_above_hull_meV_per_atom": 41, "magnetic_order": "none"}, "notes_on_the_results": {"notes": ["The free electrons' plasma energy is 3.85 eV (4.7 across c and 0.5 along c). The plasmon is given for light polarised across c, where the crystal conducts best. That polarisation's ε₁ first rises through zero at 1.52 eV, but with an ε₂ of 4.1 that is too damped to count as a plasmon. With such a loss a zero counts only if its width is under a fifth of its energy, and this one's width is 0.53 eV. The lowest zero that is sharp, or has little loss, is the plasmon at 11.87 eV.", "Up to 8 eV, the mean ε₂ of the transitions between bands has a local peak of 14 at 3.4 eV. For light polarised across c, the ε₂ of the transitions between bands is already over 1 at 0.3 eV, the lowest energy that is looked at, so no onset is given. A clear window, in which it stays under 1 just above the plasmon, is looked for only where the plasmon lies under 5 eV.", "At 633 nm, by axis, ε is 6.1 + 4.9i across c and 18 + 8.6i along c. Depending on the polarisation, it reflects 25% across c and 42% along c, a contrast of 16 points by the unrounded values.", "Between 0.5 and 5 eV, a small sphere of it in water absorbs with its most prominent peak at 1.33 eV, where its cross-section for each volume is 24 μm² per μm³ and ε is −3.5 + 4.1i for the polarisation that absorbs most. By 5 eV that cross-section has risen further, to 65. The sphere's plasmon needs ε₁ near −3.5 and a small ε₂.", "From 0.3 eV, the lowest energy that is looked at, to 1.30 eV the crystal is hyperbolic: ε₁ is negative for one polarisation and positive for another, and in both larger in size than ε₂. The loss matters least at 0.65 eV, where ε is −47 + 17i across c and 14 + 5.1i along c. Its upper end is set by the negative ε₁, and just beyond it ε is −4.0 + 4.1i across c."]}, "run_times": {"this_property": ["r²SCAN single point with independent-particle optics (10 atoms, 256 k-points, 128-point k-mesh for the optics, 152 bands, k·p interpolation between the k-points): 2.0 min on 4 vCPUs (AMD EPYC)."]}}